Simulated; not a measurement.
{"formula": "CsRbSbF5", "space_group": "Cmcm", "property": "refractive index and optical absorption", "method": {"name": "r²SCAN by independent particles, moved to HSE06's gap, without excitons, local fields, phonons or spin–orbit coupling", "program": "dft", "known_error": "In our tests on 54 crystals with direct gaps over 1.2 eV, it missed the refractive index measured below the gap by 3% on average, while Abbe numbers were about a quarter too high, and absorption near the edge was often only half the measured."}, "notes": ["If p, d or f levels of Sb form a band edge, spin–orbit coupling mixes them, which can brighten a weak or forbidden transition, though not one that parity forbids, and can shrink the spread between polarisations.", "The onsets rest on HSE06's gap, which is too narrow in such halides, and leave out excitons, which lower a real edge and so take back part of that error. In our tests on five, that gap lay from 1.5 eV under the measured edge of absorption to 0.3 above it.", "Coordinates of k are in the reciprocal axes of the conventional cell.", "The remaining notes are on the crystal's structure and ground state.", "The gap of a halide in r²SCAN is typically 25 to 35% too narrow, by our tests."], "values": {"refractive_index_at_long_wavelengths": 1.57, "electronic_permittivity": 2.45, "refractive_index_at_589_nm": 1.58, "refractive_index_at_589_nm_by_polarisation": {"along a": 1.61, "along b": 1.55, "along c": 1.6}, "birefringence_at_long_wavelengths": 0.054, "birefringence_at_589_nm": 0.058, "abbe_number": 45, "onset_of_direct_absorption_at_1_per_μm_eV": 6.24, "onset_above_band_gap_eV": 0.11, "onset_of_direct_absorption_at_10_per_μm_eV": 6.35, "direct_absorption_at_589_nm_per_μm": 0, "efficiency_of_an_ideal_solar_cell_0.5_μm_thick_by_direct_absorption_percent": 0.0}, "structure": {"cell": {"a": 6.524, "b": 14.197, "c": 7.033}, "sites": [["Cs", "4c", 0, 0.0561, 0.25], ["Rb", "4c", 0, 0.7421, 0.25], ["Sb", "4c", 0, 0.4031, 0.25], ["F", "4c", 0, 0.2651, 0.25], ["F", "16h", 0.2255, 0.376, 0.0471]], "relaxed_in": "r²SCAN", "starting_structure": "a calculated one, made by putting other elements into a structure from the Materials Project or the Crystallography Open Database and relaxing it with the learned potential PET-OMat"}, "ground_state": {"method": "r²SCAN", "program": "dft", "energy_above_hull_meV_per_atom": 8, "magnetic_order": "none"}, "notes_on_the_results": {"notes": ["Every transition is moved up by 0.78 eV, which makes the least direct gap 6.24 eV, as in HSE06. The band gap in HSE06 is 6.12 eV, and without phonons nothing is absorbed between the two.", "The transition across r²SCAN's least direct gap, at a point near k = (0, 1, 0.25), is weak: its Kane energy 2|p|²/m is 0.87 eV, as a mean over polarisations (0.00 along a, 0.00 along b and 2.6 along c). The first transition at that point whose mean Kane energy is 1 eV or more lies 0.61 eV higher.", "Some polarisation reaches 1 per μm at 6.24 eV, and at 6.42 eV all of them do, a spread of 0.19 eV. By axis, it is first reached at 6.42 eV along a, 6.27 eV along b and 6.24 eV along c.", "Up to 13 eV, the mean ε₂, smoothed by 0.1 eV, has 5 peaks, of which the lowest in energy and the most prominent are 2.7 at 6.6 eV, 3.0 at 7.2 eV, 1.9 at 9.5 eV and 1.7 at 11.2 eV."]}, "run_times": {"this_property": ["HSE06 single point with band energies (16 atoms, 3×3×3 k-mesh, bands at 9 k-points): 21 s on 16 vCPUs (Intel Xeon).", "r²SCAN single point with independent-particle optics (16 atoms, 48 k-points, 131 bands, k·p interpolation between the k-points): 72 s on 4 vCPUs (Intel Xeon).", "r²SCAN single point with independent-particle optics (16 atoms, 48 k-points, 1 k-point for the optics, 37 empty bands): 31 s on 4 vCPUs (Intel Xeon).", "Together these used 12 vCPU-minutes."]}}